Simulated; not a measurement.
{"material": "amorphous SiO₂/largely crystalline HfO₂ with an oxide layer of 50% Ce and 50% Yb, at 3.6×10¹⁴ cations/cm²", "family": "thinner and thicker dipole layers between amorphous silica and largely crystalline hafnia", "design": {"dopant": "Ce", "codopant": "Yb", "share": 50, "cations": 4}, "added_cations_1e14_per_cm2": {"Ce": 1.81, "Yb": 1.81}, "method": "Learned potentials made this structure. NEP89 quenched the two films, and PET-MAD relaxed them, and then, with every mass set to 25 u, melted the middle of the stack at 5000 K, held it at 3200 K for 4.5 ps, cooled it to 1400 K in 9 ps and then to 100 K, and relaxed it. r²SCAN in VASP at 420 eV (PAW, Γ point, dipole correction) then relaxed it for up to 12 steps, towards 0.12 eV/Å. Atoms tagged 0 stayed where the potentials put them, and those tagged 2 moved as one body. A threshold shift is the vacuum step of a blank, which is the same stack with a layer of HfO₂, less this stack's. The learned potential is poor for open 4f shells, so it melted Lu in place of Yb, and only the DFT relaxation tells the two apart. There Yb is trivalent, with its 4f electrons held in the core, so their levels are left out of the gap. Our DFT code has no PAW file of Eu, Gd or Yb with 4f in the core, so VASP calculated these cells. The undoped ones are our DFT code's. The blank's layer has as many cations as this one. What HSE06 adds to the blank is taken from a blank with eight. No cell was tested for whether bonds still join the silica to the hafnia.", "check_against_measurements": "At this dose the method failed its check. With La, Al and Y, mean shifts from the blank were 0.165 V off, where predicting no shift gives 0.166, though the three came out in the measured order. From the stack with no layer, which wasn't the check's zero, they were 0.05 V off. The measured values were interpolated or scaled from other doses, and the other elements and quantities are unchecked at this one. No measured shift was compared for Ce. No measured shift was compared for Yb.", "limits": "There is no silicon channel, gate metal or fixed charge, and the layer was put at the interface by hand. The potentials have no explicit long-range electrostatics. PET-MAD's energies favour large dipoles more than r²SCAN's do, so it probably exaggerates differences between layers. The slab's free faces can set its gap. The melt's height is fixed by an assumed volume for each oxide, which the added thickness mostly repeats.", "note": "This is one small glass. Its step scatters from glass to glass by 0.6 to 1.2 V, depending on the layer, so only the mean of many is a prediction. A state's shares are of its weight inside VASP's PAW spheres, and another division would give other shares.", "zero_of_the_shifts": "The blank only adds HfO₂ to HfO₂, which should shift nothing, yet its vacuum step lies 0.21 ± 0.05 V from that of the stack with no layer, for an unknown cause. So the zero of these shifts is unsure by about that much, and those from the blank were mostly more negative than the measured ones.", "threshold_shift_of_all_cells_V": {"mean": -0.228, "standard_error": 0.074, "cells": 122, "mean_from_the_stack_with_no_layer": -0.015}, "r2SCAN": {"vacuum_step_hafnia_less_silica_eV": -0.513, "slab_gap_eV": 0.685, "highest_filled_state_shares": {"Si": 0.0, "O": 0.89, "Hf": 0.09, "Ce": 0.0, "Yb": 0.03}, "lowest_empty_state_shares": {"Si": 0.0, "O": 0.01, "Hf": 0.0, "Ce": 0.99, "Yb": 0.0}, "threshold_shift_V": -0.089, "largest_force_left_eV_per_angstrom": 0.126, "dopants": {"Ce": {"effective_coordination_number": 4.06, "oxygen_bond_angstrom": 2.134, "share_of_its_oxygens_on_Si": 0.5, "share_of_its_oxygens_on_Hf": 0.6}, "Yb": {"effective_coordination_number": 5.5, "oxygen_bond_angstrom": 2.236, "share_of_its_oxygens_on_Si": 0.1, "share_of_its_oxygens_on_Hf": 0.9}}, "Si_O_Si_bridges": 44, "oxygens_on_one_Si": 9, "O_O_bonds": 0}, "structure_from_the_learned_potentials": {"cell_angstrom": [10.5, 10.5, 28.0], "elements": "Si Si O O O O O Si O O Si O O O Si O O O Si O O Si Si O O O O Si O O O O Si O Si O Si O Si O O O O O Si O Si Si Si O O Si Si O O O O O O Si O O O O O Si O Si Si O Si O O O O Hf O Hf Hf Hf O O O O O O Hf Hf Hf O O O Hf Hf Hf O O O O O Hf O O O O Hf Hf O O Hf O Hf O O O Hf Hf O O O Hf Hf O O Hf O Hf Hf O Hf O Hf O O O O O O O O O O O O O O O Ce Yb Ce O Yb O O O", "tags": "00011101010000001100100100011011000111101101111110000000010110110001011022212212211211211212211211212222111122221212121212111122212211111111222211111111111", "positions_angstrom": [[7.484, 8.54, 6.174], [7.099, 0.85, 6.162], [1.597, 6.34, 5.831], [4.677, 9.179, 11.982], [5.241, 3.922, 11.719], [8.533, 0.419, 11.075], [4.735, 9.194, 8.84], [3.23, 8.451, 11.603], [6.748, 2.186, 5.296], [0.637, 0.773, 11.136], [2.865, 2.581, 6.299], [6.34, 3.605, 7.406], [8.898, 7.745, 6.22], [1.711, 3.65, 5.862], [1.023, 4.974, 6.473], [5.766, 0.5, 7.062], [3.849, 6.955, 11.121], [7.835, 4.423, 11.948], [5.43, 6.338, 5.937], [4.28, 2.982, 5.659], [7.095, 2.545, 10.35], [6.027, 9.98, 8.312], [9.657, 0.68, 7.992], [9.939, 3.086, 11.304], [5.428, 6.012, 7.552], [2.886, 7.628, 7.788], [1.308, 4.886, 8.075], [4.097, 3.768, 12.867], [1.452, 6.196, 10.465], [9.919, 5.189, 6.281], [6.44, 0.297, 9.58], [6.565, 4.557, 16.708], [6.574, 5.019, 8.189], [10.076, 2.051, 8.787], [5.82, 3.424, 5.866], [1.626, 2.98, 10.007], [7.074, 1.009, 10.846], [10.466, 8.297, 14.234], [2.878, 5.616, 10.918], [6.456, 7.503, 5.508], [4.45, 0.31, 14.221], [9.482, 5.496, 10.213], [7.07, 8.876, 7.722], [2.19, 8.403, 12.768], [6.646, 3.909, 11.016], [6.46, 5.034, 9.8], [9.416, 4.572, 11.564], [5.452, 10.224, 13.078], [9.06, 9.327, 10.526], [3.097, 2.569, 7.898], [2.08, 8.963, 5.702], [1.762, 10.338, 6.533], [2.645, 7.499, 6.184], [8.332, 1.097, 7.182], [2.472, 10.2, 7.976], [7.482, 9.965, 5.362], [10.321, 6.966, 8.232], [2.589, 8.953, 10.21], [4.007, 6.961, 5.494], [0.036, 6.684, 9.815], [6.484, 9.416, 13.978], [2.395, 1.121, 5.778], [9.466, 9.951, 9.019], [3.414, 4.726, 9.65], [0.201, 0.15, 6.862], [9.241, 6.435, 7.111], [7.943, 5.784, 7.802], [0.289, 2.112, 10.312], [3.154, 8.936, 8.71], [10.239, 8.087, 10.507], [2.357, 3.776, 8.837], [5.884, 4.93, 5.21], [5.508, 4.213, 20.774], [5.51, 7.714, 20.767], [8.035, 0.72, 20.968], [5.474, 9.489, 15.848], [8.032, 7.718, 20.965], [4.251, 0.713, 22.351], [0.183, 0.455, 18.762], [9.501, 4.216, 22.363], [2.781, 7.71, 20.958], [4.589, 10.103, 17.565], [9.204, 6.901, 17.73], [0.26, 0.726, 20.77], [7.221, 6.921, 12.664], [9.286, 0.214, 14.83], [4.252, 4.211, 22.357], [8.579, 4.971, 16.254], [9.164, 7.138, 13.243], [5.541, 2.465, 22.731], [4.163, 8.157, 15.467], [0.257, 4.214, 20.78], [9.501, 7.717, 22.352], [6.604, 4.134, 18.681], [7.595, 7.936, 18.515], [3.102, 2.459, 22.786], [10.035, 1.326, 17.179], [6.282, 1.189, 16.441], [0.293, 9.468, 22.714], [8.661, 6.654, 15.117], [1.669, 9.464, 21.247], [0.259, 7.712, 20.769], [2.785, 0.716, 20.961], [3.102, 9.461, 22.772], [6.825, 6.139, 19.13], [5.747, 0.864, 18.46], [2.703, 1.52, 14.45], [8.304, 3.402, 15.09], [8.351, 5.972, 22.785], [9.504, 0.717, 22.355], [5.512, 0.724, 20.772], [1.665, 2.464, 21.26], [3.444, 2.37, 15.99], [5.541, 9.464, 22.719], [0.72, 2.054, 14.106], [6.917, 5.966, 21.256], [0.187, 4.09, 18.511], [8.033, 4.217, 20.977], [1.774, 10.277, 14.704], [3.103, 5.966, 22.783], [0.457, 7.71, 18.511], [6.92, 9.468, 21.255], [8.691, 4.272, 18.271], [7.127, 8.522, 16.689], [5.353, 2.932, 16.015], [10.477, 4.063, 16.487], [4.25, 7.711, 22.346], [1.665, 5.961, 21.259], [8.354, 9.467, 22.783], [9.767, 2.133, 15.427], [0.292, 5.968, 22.731], [6.917, 2.467, 21.262], [1.481, 9.48, 19.093], [7.17, 2.302, 19.233], [9.441, 9.276, 18.424], [7.658, 8.488, 10.217], [1.172, 5.833, 18.967], [5.05, 2.906, 18.052], [6.844, 9.678, 19.167], [9.096, 9.003, 12.265], [8.353, 2.466, 22.79], [5.541, 5.965, 22.723], [0.293, 2.463, 22.734], [2.782, 4.212, 20.974], [1.097, 2.395, 19.089], [3.311, 2.374, 12.776], [6.097, 0.877, 12.131], [6.255, 7.321, 11.043], [2.186, 8.277, 14.951], [0.104, 10.357, 13.11], [4.851, 3.912, 14.276], [9.314, 8.725, 16.003], [2.993, 4.91, 12.367], [0.898, 8.12, 16.67], [10.078, 5.46, 12.726]]}, "structure_after_r2SCAN": {"cell_angstrom": [10.5, 10.5, 28.0], "elements": "Si Si O O O O O Si O O Si O O O Si O O O Si O O Si Si O O O O Si O O O O Si O Si O Si O Si O O O O O Si O Si Si Si O O Si Si O O O O O O Si O O O O O Si O Si Si O Si O O O O Hf O Hf Hf Hf O O O O O O Hf Hf Hf O O O Hf Hf Hf O O O O O Hf O O O O Hf Hf O O Hf O Hf O O O Hf Hf O O O Hf Hf O O Hf O Hf Hf O Hf O Hf O O O O O O O O O O O O O O O Ce Yb Ce O Yb O O O", "tags": "00011101010000001100100100011011000111101101111110000000010110110001011022212212211211211212211211212222111122221212121212111122212211111111222211111111111", "positions_angstrom": [[7.484, 8.54, 6.174], [7.099, 0.85, 6.162], [1.597, 6.34, 5.831], [4.649, 9.072, 12.124], [5.203, 4.179, 11.866], [8.462, 0.424, 11.142], [4.735, 9.194, 8.84], [3.192, 8.381, 11.682], [6.748, 2.186, 5.296], [0.511, 0.926, 11.231], [2.865, 2.581, 6.299], [6.34, 3.605, 7.406], [8.898, 7.745, 6.22], [1.711, 3.65, 5.862], [1.023, 4.974, 6.473], [5.766, 0.5, 7.062], [3.85, 6.927, 11.077], [7.773, 4.546, 11.972], [5.43, 6.338, 5.937], [4.28, 2.982, 5.659], [6.923, 2.542, 10.556], [6.027, 9.98, 8.312], [9.657, 0.68, 7.992], [9.9, 3.305, 11.23], [5.428, 6.012, 7.552], [2.886, 7.628, 7.788], [1.308, 4.886, 8.075], [3.99, 3.928, 12.941], [1.411, 6.229, 10.427], [9.919, 5.189, 6.281], [6.433, 0.306, 9.588], [6.288, 4.776, 16.838], [6.574, 5.019, 8.189], [10.076, 2.051, 8.787], [5.82, 3.424, 5.866], [1.618, 3.002, 10.007], [6.974, 0.978, 10.924], [10.13, 8.565, 14.375], [2.825, 5.632, 10.885], [6.456, 7.503, 5.508], [4.282, 0.351, 14.249], [9.37, 5.755, 10.319], [7.07, 8.876, 7.722], [2.189, 8.163, 12.857], [6.564, 3.975, 11.104], [6.425, 4.998, 9.795], [9.349, 4.759, 11.615], [5.358, 10.164, 13.232], [9.032, 9.346, 10.531], [3.097, 2.569, 7.898], [2.08, 8.963, 5.702], [1.762, 10.338, 6.533], [2.645, 7.499, 6.184], [8.332, 1.097, 7.182], [2.472, 10.2, 7.976], [7.482, 9.965, 5.362], [10.321, 6.966, 8.232], [2.649, 8.948, 10.252], [4.007, 6.961, 5.494], [0.017, 6.819, 9.834], [6.351, 9.473, 14.271], [2.395, 1.121, 5.778], [9.363, 10.008, 9.031], [3.407, 4.735, 9.643], [0.201, 0.15, 6.862], [9.241, 6.435, 7.111], [7.943, 5.784, 7.802], [0.237, 2.223, 10.323], [3.154, 8.936, 8.71], [10.334, 8.28, 10.427], [2.355, 3.776, 8.829], [5.884, 4.93, 5.21], [5.046, 4.579, 20.959], [5.048, 8.08, 20.952], [7.573, 1.086, 21.153], [5.117, 9.747, 16.069], [7.57, 8.084, 21.15], [3.789, 1.079, 22.536], [-0.246, 0.793, 18.941], [9.039, 4.582, 22.548], [2.319, 8.076, 21.143], [4.245, 10.387, 17.754], [8.849, 7.249, 17.924], [-0.201, 1.092, 20.955], [7.051, 7.067, 12.681], [9.03, 0.618, 14.885], [3.791, 4.577, 22.542], [8.267, 5.216, 16.429], [8.954, 7.271, 13.407], [5.079, 2.831, 22.916], [3.781, 8.443, 15.713], [-0.205, 4.58, 20.965], [9.039, 8.083, 22.537], [6.225, 4.486, 18.829], [7.252, 8.276, 18.738], [2.64, 2.825, 22.971], [9.88, 1.516, 17.217], [5.937, 1.47, 16.652], [-0.169, 9.834, 22.899], [8.39, 6.883, 15.281], [1.208, 9.83, 21.432], [-0.203, 8.078, 20.954], [2.323, 1.082, 21.146], [2.64, 9.827, 22.957], [6.443, 6.475, 19.304], [5.345, 1.166, 18.679], [2.546, 1.62, 14.357], [8.174, 3.698, 15.195], [7.89, 6.338, 22.97], [9.043, 1.083, 22.54], [5.05, 1.09, 20.957], [1.204, 2.83, 21.445], [3.182, 2.374, 15.984], [5.079, 9.83, 22.904], [0.595, 2.302, 14.193], [6.455, 6.332, 21.442], [-0.193, 4.489, 18.766], [7.571, 4.583, 21.162], [1.567, 10.391, 14.39], [2.641, 6.332, 22.968], [0.089, 8.088, 18.676], [6.458, 9.834, 21.44], [8.328, 4.598, 18.459], [6.766, 8.809, 16.914], [4.99, 3.159, 16.2], [10.189, 4.376, 16.728], [3.788, 8.077, 22.532], [1.203, 6.327, 21.444], [7.892, 9.833, 22.968], [9.685, 2.502, 15.56], [-0.17, 6.334, 22.916], [6.455, 2.833, 21.447], [1.053, 9.86, 19.282], [6.716, 2.656, 19.416], [9.044, 9.616, 18.602], [7.647, 8.454, 10.192], [0.78, 6.227, 19.189], [4.642, 3.251, 18.178], [6.452, 10.023, 19.357], [9.023, 8.95, 12.226], [7.892, 2.832, 22.976], [5.079, 6.331, 22.908], [-0.169, 2.829, 22.919], [2.32, 4.578, 21.159], [0.623, 2.761, 19.286], [3.32, 2.48, 12.773], [6.04, 0.73, 12.211], [6.197, 7.317, 10.971], [1.839, 8.441, 15.017], [-0.304, 10.651, 13.188], [4.573, 4.145, 14.414], [8.928, 8.982, 16.14], [2.845, 4.964, 12.347], [0.52, 8.48, 16.818], [9.925, 5.636, 12.845]]}, "run_times": ["melt and quench of 2 cells with the learned potential PET-MAD, 64 runs (155 atoms): 1,972 to 4,486 s each on 4 vCPUs (AMD EPYC, Intel Xeon).", "r²SCAN relaxation in VASP, 128 runs (155 atoms): 1,279 to 12,850 s each on 16 vCPUs (AMD EPYC, Intel Xeon).", "HSE06 single point in VASP, 4 runs (155 atoms): 1,274 to 2,523 s each on 16 vCPUs (AMD EPYC, Intel Xeon)."]}